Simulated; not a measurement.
{"series": "CH3CH2CH2CH3*, on the clean faces of conductors", "what_changes": "the face", "about": "These values are gathered from the members' own records, and the series may have further members that aren't given here. A pair of members is compared in the methods that have both. The methods disagree on it if two put it in opposite orders, each by more than any stated margin, and it's otherwise too close to tell if one is within that margin. Signs are counted likewise. A percentage is null where the mean size is within the margin. Agreement between methods doesn't show that they're right.", "quantities": [{"quantity": "the energy of CH3CH2CH2CH3(g) → CH3CH2CH2CH3*, in eV", "methods_and_checks": ["Plane-wave PAW DFT. rev-vdW-DF2 made the structures and vibrations, from starts that learned potentials proposed, and r²SCAN+rVV10, optB88-vdW and RPBE are single points on those structures. optB88-vdW is close kin to rev-vdW-DF2, so their agreement shows little, and RPBE has no dispersion, so it binds large fragments too weakly. A star marks what is adsorbed. Each fragment is alone in its cell on a clean face, where a film that grows is crowded and rough. Energies are electronic, with no zero-point energy unless they say so. Against 9 binding energies of H, O and small molecules on Ru, Rh and Ir, derived from measurements, the mean absolute error was 0.33 eV (29% of the mean size) in rev-vdW-DF2, 0.49 (43%) in r²SCAN+rVV10, 0.33 (29%) in optB88-vdW and 0.29 (25%) in RPBE. In rev-vdW-DF2, all of them were too strong. RPBE's error is mostly that of NH₃ and two alkanes, which it binds too weakly or not at all. In rev-vdW-DF2, 7 differences between them of over 0.2 eV (0.61 on average) were 25% off, and 100% had the right sign. So rev-vdW-DF2 missed our pass mark (0.2 eV and 25%, with differences under 50% off and 85% right in sign). Trends between faces are barely tested. No measured case had a halogen, a precursor or a large ligand, or was on Mo or a compound."], "members": [{"member": "Al₃Sc(111)", "rev-vdW-DF2": -0.43, "r²SCAN+rVV10": -0.43, "optB88-vdW": -0.49, "RPBE": 0.2}, {"member": "Al₃Ti(110)", "rev-vdW-DF2": -0.35, "r²SCAN+rVV10": -0.33, "optB88-vdW": -0.43, "RPBE": 0.15}, {"member": "C49-TiSi₂(021)", "rev-vdW-DF2": -0.35, "r²SCAN+rVV10": -0.35, "optB88-vdW": -0.45, "RPBE": 0.18}, {"member": "C54-TiSi₂(111)", "rev-vdW-DF2": -0.37, "r²SCAN+rVV10": -0.37, "optB88-vdW": -0.47, "RPBE": 0.19}, {"member": "C54-TiSi₂(131)", "rev-vdW-DF2": -0.76, "r²SCAN+rVV10": -0.84, "optB88-vdW": -0.82, "RPBE": 0.15}, {"member": "Co(0001)", "rev-vdW-DF2": -0.44, "r²SCAN+rVV10": -0.55, "optB88-vdW": -0.55, "RPBE": 0.31}, {"member": "CoSi(100)", "rev-vdW-DF2": -0.56, "r²SCAN+rVV10": -0.64, "optB88-vdW": -0.64, "RPBE": 0.19}, {"member": "CoSi₂(110)", "rev-vdW-DF2": -0.45, "r²SCAN+rVV10": -0.51, "optB88-vdW": -0.54, "RPBE": 0.21}, {"member": "CoSi₂(111)", "rev-vdW-DF2": -0.36, "r²SCAN+rVV10": -0.37, "optB88-vdW": -0.46, "RPBE": 0.19}, {"member": "CsCl-type RuSi(110)", "rev-vdW-DF2": -0.46, "r²SCAN+rVV10": -0.55, "optB88-vdW": -0.53, "RPBE": 0.33}, {"member": "HfSi(210)", "rev-vdW-DF2": -0.55, "r²SCAN+rVV10": -0.6, "optB88-vdW": -0.61, "RPBE": 0.18}, {"member": "Ir(100)", "rev-vdW-DF2": -0.57, "r²SCAN+rVV10": -0.72, "optB88-vdW": -0.65, "RPBE": 0.28}, {"member": "Ir(111)", "rev-vdW-DF2": -0.53, "r²SCAN+rVV10": -0.7, "optB88-vdW": -0.62, "RPBE": 0.4}, {"member": "Ir(211)", "rev-vdW-DF2": -0.68, "r²SCAN+rVV10": -0.85, "optB88-vdW": -0.76, "RPBE": 0.25}, {"member": "IrAl(110)", "rev-vdW-DF2": -0.43, "r²SCAN+rVV10": -0.51, "optB88-vdW": -0.5, "RPBE": 0.28}, {"member": "Mo(110)", "rev-vdW-DF2": -0.48, "r²SCAN+rVV10": -0.59, "optB88-vdW": -0.56, "RPBE": 0.36}, {"member": "Mo₃Si(110)", "rev-vdW-DF2": -0.41, "r²SCAN+rVV10": -0.44, "optB88-vdW": -0.5, "RPBE": 0.25}, {"member": "NbSi₂(10-12)", "rev-vdW-DF2": -0.4, "r²SCAN+rVV10": -0.4, "optB88-vdW": -0.49, "RPBE": 0.21}, {"member": "Ni(111)", "rev-vdW-DF2": -0.46, "r²SCAN+rVV10": -0.58, "optB88-vdW": -0.57, "RPBE": 0.32}, {"member": "NiAl(110)", "rev-vdW-DF2": -0.35, "r²SCAN+rVV10": -0.37, "optB88-vdW": -0.45, "RPBE": 0.19}, {"member": "NiSi(010)", "rev-vdW-DF2": -0.4, "r²SCAN+rVV10": -0.44, "optB88-vdW": -0.49, "RPBE": 0.26}, {"member": "NiSi(111)", "rev-vdW-DF2": -0.42, "r²SCAN+rVV10": -0.44, "optB88-vdW": -0.52, "RPBE": 0.22}, {"member": "Ni₂Al₃(10-11)", "rev-vdW-DF2": -0.39, "r²SCAN+rVV10": -0.39, "optB88-vdW": -0.47, "RPBE": 0.17}, {"member": "Pt(111)", "rev-vdW-DF2": -0.56, "r²SCAN+rVV10": -0.73, "optB88-vdW": -0.66, "RPBE": 0.36}, {"member": "Rh(100)", "rev-vdW-DF2": -0.55, "r²SCAN+rVV10": -0.74, "optB88-vdW": -0.64, "RPBE": 0.34}, {"member": "Rh(111)", "rev-vdW-DF2": -0.56, "r²SCAN+rVV10": -0.75, "optB88-vdW": -0.65, "RPBE": 0.38}, {"member": "Rh(211)", "rev-vdW-DF2": -0.65, "r²SCAN+rVV10": -0.82, "optB88-vdW": -0.76, "RPBE": 0.3}, {"member": "RhAl(110)", "rev-vdW-DF2": -0.49, "r²SCAN+rVV10": -0.6, "optB88-vdW": -0.55, "RPBE": 0.29}, {"member": "Ru(0001)", "rev-vdW-DF2": -0.53, "r²SCAN+rVV10": -0.7, "optB88-vdW": -0.61, "RPBE": 0.43}, {"member": "Ru(10-11)", "rev-vdW-DF2": -0.59, "r²SCAN+rVV10": -0.78, "optB88-vdW": -0.66, "RPBE": 0.29}, {"member": "Ru(10-15)", "rev-vdW-DF2": -0.8, "r²SCAN+rVV10": -1.07, "optB88-vdW": -0.81, "RPBE": 0.17}, {"member": "RuAl(100)", "rev-vdW-DF2": -0.38, "r²SCAN+rVV10": -0.39, "optB88-vdW": -0.46, "RPBE": 0.15}, {"member": "RuAl(110)", "rev-vdW-DF2": -0.65, "r²SCAN+rVV10": -0.74, "optB88-vdW": -0.71, "RPBE": 0.18}, {"member": "TiN(100)", "rev-vdW-DF2": -0.43, "r²SCAN+rVV10": -0.53, "optB88-vdW": -0.55, "RPBE": 0.3}, {"member": "TiSi(210)", "rev-vdW-DF2": -0.49, "r²SCAN+rVV10": -0.52, "optB88-vdW": -0.56, "RPBE": 0.24}, {"member": "W(110)", "rev-vdW-DF2": -0.48, "r²SCAN+rVV10": -0.6, "optB88-vdW": -0.55, "RPBE": 0.35}, {"member": "ZrSi₂(021)", "rev-vdW-DF2": -0.36, "r²SCAN+rVV10": -0.36, "optB88-vdW": -0.46, "RPBE": 0.19}, {"member": "hexagonal MoSi₂(10-11)", "rev-vdW-DF2": -0.4, "r²SCAN+rVV10": -0.39, "optB88-vdW": -0.5, "RPBE": 0.2}, {"member": "tetragonal MoSi₂(110)", "rev-vdW-DF2": -0.56, "r²SCAN+rVV10": -0.61, "optB88-vdW": -0.62, "RPBE": 0.35}, {"member": "tetragonal WSi₂(112)", "rev-vdW-DF2": -0.4, "r²SCAN+rVV10": -0.4, "optB88-vdW": -0.49, "RPBE": 0.2}, {"member": "γ-TiAl(110)", "rev-vdW-DF2": -0.34, "r²SCAN+rVV10": -0.33, "optB88-vdW": -0.42, "RPBE": 0.14}, {"member": "η₂-CuAl(001)", "rev-vdW-DF2": -0.39, "r²SCAN+rVV10": -0.41, "optB88-vdW": -0.48, "RPBE": 0.19}, {"member": "θ-CuAl₂(001)", "rev-vdW-DF2": -0.36, "r²SCAN+rVV10": -0.35, "optB88-vdW": -0.44, "RPBE": 0.16}, {"member": "θ-CuAl₂(101)", "rev-vdW-DF2": -0.34, "r²SCAN+rVV10": -0.34, "optB88-vdW": -0.43, "RPBE": 0.18}], "agreement": {"margin": 0.05, "all methods but RPBE": {"on_each_member's_sign": {"agree": 44, "disagree": 0}, "on_each_pair's_order": {"agree": 604, "disagree": 0, "too_close_to_tell": 342}}, "all methods": {"on_each_member's_sign": {"agree": 0, "disagree": 44}, "on_each_pair's_order": {"agree": 84, "disagree": 431, "too_close_to_tell": 431}}, "r²SCAN+rVV10 against rev-vdW-DF2": {"on_each_member's_sign": {"agree": 44, "disagree": 0}, "on_each_pair's_order": {"agree": 639, "disagree": 0, "too_close_to_tell": 307}, "mean_difference": -0.0732, "mean_absolute_difference_as_percent_of_the_mean_size": 15.9, "mean_absolute_difference_in_changes_between_members_as_percent_of_their_mean_size": 66.9}, "optB88-vdW against rev-vdW-DF2": {"on_each_member's_sign": {"agree": 44, "disagree": 0}, "on_each_pair's_order": {"agree": 624, "disagree": 0, "too_close_to_tell": 322}, "mean_difference": -0.0834, "mean_absolute_difference_as_percent_of_the_mean_size": 17.6, "mean_absolute_difference_in_changes_between_members_as_percent_of_their_mean_size": 16.3}, "RPBE against rev-vdW-DF2": {"on_each_member's_sign": {"agree": 0, "disagree": 44}, "on_each_pair's_order": {"agree": 108, "disagree": 353, "too_close_to_tell": 485}, "mean_difference": 0.722, "mean_absolute_difference_as_percent_of_the_mean_size": 151.9, "mean_absolute_difference_in_changes_between_members_as_percent_of_their_mean_size": 143.7}}}]}